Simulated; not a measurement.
{"formula": "C16H16ClNO3S", "space_group": "P2_1", "property": "effective masses", "method": {"name": "r²SCAN+rVV10 without spin–orbit coupling or phonons, as the bare bands' conductivity masses, averaged over each edge's carriers at 300 K", "program": "The DFT code and BoltzTraP2 26.3.1"}, "notes": ["A carrier's mass is the harmonic mean over directions.", "The distance to the next band is the least at one k-point, among the states within 0.1 eV of the edge.", "A density-of-states mass gives the effective density of states at 300 K, and can lie under the conductivity mass where a band isn't parabolic.", "Values are capped at 50 mₑ. A heavier mass is only rough, and the interpolation's noise can make it far too light.", "Coordinates of k are in the reciprocal axes of the conventional cell.", "The remaining notes are on the crystal's structure and ground state.", "In a crystal of molecules, the gap in r²SCAN+rVV10 was typically 35 to 45% narrower than by G₀W₀ in our tests."], "caution": "Some of these results are doubtful; see the notes after them.", "values": {"electron_mass_mₑ": 16, "electron_masses_by_direction_mₑ": {"at 3° from c": 7.2, "at 3° from the normal to the bc plane": 36, "along b": "over 50"}, "electron_density_of_states_mass_mₑ": 13, "effective_density_of_conduction_states_at_300_K_per_cm3": 1.1e+21, "conduction_bottom_at": "near k = (0.18, 0, 0.4)", "distance_to_the_next_conduction_band_eV": 0.0, "hole_mass_mₑ": 13, "hole_masses_by_direction_mₑ": {"along a": 6.0, "normal to the ab plane": 16, "along b": "over 50"}, "hole_density_of_states_mass_mₑ": 10, "effective_density_of_valence_states_at_300_K_per_cm3": 7.9e+20, "valence_top_at": "Γ", "distance_to_the_next_valence_band_eV": 0.0}, "structure": {"cell": {"a": 6.48, "b": 14.997, "c": 8.015, "beta": 103.96}, "sites": [["C", "2a", 0.0696, 0, 0.23], ["C", "2a", 0.0732, 0.6316, 0.0187], ["C", "2a", 0.0811, 0.852, 0.6116], ["C", "2a", 0.0948, 0.0769, 0.968], ["C", "2a", 0.0927, 0.3068, 0.3292], ["C", "2a", 0.1023, 0.5548, 0.7625], ["C", "2a", 0.1178, 0.3288, 0.6818], ["C", "2a", 0.1535, 0.3214, 0.1837], ["C", "2a", 0.1587, 0.9371, 0.3777], ["C", "2a", 0.1636, 0.0114, 0.0918], ["C", "2a", 0.1746, 0.6198, 0.8858], ["C", "2a", 0.2184, 0.2406, 0.4506], ["C", "2a", 0.3016, 0.9938, 0.5175], ["C", "2a", 0.3015, 0.2848, 0.6261], ["C", "2a", 0.3372, 0.2693, 0.1655], ["C", "2a", 0.3447, 0.5249, 0.34], ["H", "2a", 0.0042, 0.2772, 0.7026], ["H", "2a", 0.0798, 0.3684, 0.0842], ["H", "2a", 0.1265, 0.6837, 0.1132], ["H", "2a", 0.1168, 0.184, 0.4644], ["H", "2a", 0.1561, 0.9021, 0.7052], ["H", "2a", 0.1729, 0.0843, 0.8636], ["H", "2a", 0.1784, 0.5447, 0.6574], ["H", "2a", 0.1792, 0.3625, 0.8043], ["H", "2a", 0.2032, 0.802, 0.6016], ["H", "2a", 0.1888, 0.506, 0.356], ["H", "2a", 0.2601, 0.887, 0.337], ["H", "2a", 0.3085, 0.662, 0.8798], ["H", "2a", 0.3761, 0.2357, 0.7223], ["H", "2a", 0.372, 0.5961, 0.3615], ["H", "2a", 0.3637, 0.5075, 0.2126], ["H", "2a", 0.4185, 0.3355, 0.616], ["O", "2a", 0.2379, 0.0495, 0.6025], ["O", "2a", 0.4251, 0.2713, 0.0478], ["O", "2a", 0.5056, 0.9749, 0.5314], ["N", "2a", 0.0084, 0.3947, 0.5561], ["S", "2a", 0.4227, 0.1993, 0.3519], ["Cl", "2a", 0.3716, 0.9426, 0.0681]], "relaxed_in": "r²SCAN+rVV10", "starting_structure": "a measured one from the Crystallography Open Database"}, "ground_state": {"method": "r²SCAN+rVV10", "program": "dft", "energy_above_hull_meV_per_atom": 238, "magnetic_order": "none"}, "notes_on_the_results": {"notes": ["Electrons, whose edge lies at a point near k = (0.18, 0, 0.4): 7.15 mₑ at 3° from c, 36.5 at 3° from the normal to the bc plane and 63 along b, with a harmonic mean of 16.4. Their density-of-states mass, with all bands and valleys, is 12.8 mₑ. At the edge's own wavevector, the next band lies 0.03 eV higher. Among the states within 0.1 eV of the edge, that vertical distance falls to zero.", "Holes, whose edge lies at Γ: 6.01 mₑ along a, 16.4 normal to the ab plane and 260 along b, with a harmonic mean of 13.0. Their density-of-states mass, with all bands and valleys, is 10.0 mₑ. At the edge's own wavevector, the next band lies 0.01 eV lower. Among the states within 0.1 eV of the edge, that vertical distance falls to zero.", "A check of the slopes at some points suggests that the interpolation makes the electrons about 9% too heavy.", "The remaining notes are on the crystal's structure and ground state.", "Its volume ends 5% smaller than in the measured structure from which it began. The calculation leaves out thermal and zero-point expansion."], "on_the_method": {"known_error": "We have no test on crystals of molecules or on bands as narrow as its electrons' and holes', whose masses depend strongly on the functional, and whose real carriers often hop as small polarons."}}, "run_times": {"this_property": ["r²SCAN+rVV10 single point with band energies, 5 runs (76 atoms, 12 k-points): from 22 s (bands at 1 k-point) to 7.8 min (bands at 320 k-points) on 16 vCPUs (Intel Xeon), summing to 19 min.", "BoltzTraP2, band interpolation and Boltzmann transport (76 atoms, 6 bands, 84 irreducible k-points): 2 s on 4 vCPUs (Intel Xeon).", "Together these used 5.1 vCPU-hours."]}}